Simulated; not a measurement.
{"formula": "Ag2FeScO4", "space_group": "P-3m1", "property": "lattice thermal conductivity", "of": {"temperature_K": 300}, "method": {"name": "the phonons' Boltzmann equation with three-phonon, four-phonon and isotope scattering but none by spins, and wave-like tunnelling between branches, on forces from r²SCAN+U", "program": "The DFT code, phono3py 4.13 and FourPhonon 1.3, with our own scripts for the force constants", "known_error": "In our test of r²SCAN near 300 K on 44 crystals that are bonded in three dimensions, it lay typically 13% above single crystals' measured values and 50% above polycrystals', and one in ten was off by a factor of 2. None of those was a metal or a magnet, or held hydrogen."}, "notes": ["The conductivity is a mean over directions, for the perfect lattice as it is at 0 K, whether or not that survives to this temperature.", "The force constants were fitted to the forces in 28 randomly displaced supercells, with Born charges found by perturbation theory with PBEsol+U, on the crystal as relaxed in that, with a U of 3.5 eV on Fe.", "The strongest bonds set the cubic forces' share, which says little of a loosely held atom.", "The carriers' medians are weighted by the heat that each mode carries, and that of the free path needn't be the product of the other two. These medians follow whichever modes still carry the heat, so more scattering can raise them.", "Branches are counted from the lowest at each wavevector.", "The phonons' mesh has 1,445 wavevectors, and a listed mode's share of the heat is that of all its equivalent wavevectors together. The modes nearest Γ also stand for the longer waves that the mesh misses, so their shares, and those of the lowest frequencies, depend on the mesh. The four-phonon rates are sampled at random, so the lifetime and share of a mode that is scattered mostly that way can be far off.", "Tunnelling between branches is in the conductivity, and is left out of the shares of the heat and of the medians.", "The grains' walls are taken to scatter every phonon. The values by axis within one grain include tunnelling.", "The crystal is taken as perfectly ordered, and any mixing of its elements on one kind of site, as in a solid solution, would usually lower the conductivity, and greatly if their masses differ widely.", "An element's sites are numbered in the order in which the structure lists them.", "The heat capacity and the diffusivity too are the vibrations' alone.", "Wavevectors q are in the reciprocal axes of the conventional cell.", "The remaining notes are on the crystal's structure and ground state.", "In our tests on oxides, the gap in r²SCAN with a U missed measured ones by 0.5 eV on average, and was about as often too wide as too narrow.", "r²SCAN+U can choose the wrong magnetic order, or give one to a crystal that really has none."], "caution": "The crystal's structure or ground state is in some doubt; see the notes after the results.", "values": {"conductivity_W_per_m_K": 20, "conductivity_by_axis_W_per_m_K": {"a": 17, "b": 17, "c": 24}, "isotopically_pure_conductivity_W_per_m_K": 20, "conductivity_in_100_nm_grains_W_per_m_K": 12, "conductivity_by_axis_within_one_100_nm_grain_W_per_m_K": {"a": 11, "b": 11, "c": 12}, "frequency_below_which_heat_is_carried_in_100_nm_grains_cm-1": {"50%": 122, "90%": 300}, "percent_of_heat_by_the_lowest_three_branches_in_100_nm_grains": 18, "lattice_thermal_diffusivity_mm2_per_s": 7.6, "isochoric_heat_capacity_MJ_per_m3_K": 2.55, "heat_carriers": {"median_free_path_nm": 48, "median_speed_km_per_s": 3.8, "median_lifetime_ps": 13, "percent_of_heat_capacity_that_carries_half_the_heat": 2.0}, "frequency_below_which_heat_is_carried_cm-1": {"50%": 88, "90%": 250}, "percent_of_heat_by_frequency_cm-1": {"0 to 50": 37, "50 to 100": 18, "100 to 150": 22, "150 to 200": 8, "200 to 250": 5, "250 to 300": 4, "300 to 350": 3, "over 350": 4}, "percent_of_heat_by_branch": {"1": 16, "2": 13, "3": 5, "4": 6, "5": 14, "6": 8, "7 to 24": 39}, "modes_that_carry_the_most_heat": [{"branch": 2, "at": "q = (1/17, 1/17, 1/5)", "equivalent_wavevectors": 12, "frequency_cm-1": 40, "speed_km_per_s": 4.6, "lifetime_ps": 78, "percent_of_heat": 3.5}, {"branch": 5, "at": "q = (0, 0, 1/5)", "equivalent_wavevectors": 2, "frequency_cm-1": 42, "speed_km_per_s": 7.8, "lifetime_ps": 96, "percent_of_heat": 2.4}, {"branch": 1, "at": "q = (1/17, 0, 0)", "equivalent_wavevectors": 6, "frequency_cm-1": 11, "speed_km_per_s": 1.6, "lifetime_ps": 500, "percent_of_heat": 2.0}, {"branch": 4, "at": "q = (1/17, 0, 1/5)", "equivalent_wavevectors": 6, "frequency_cm-1": 48, "speed_km_per_s": 5.6, "lifetime_ps": 46, "percent_of_heat": 1.9}, {"branch": 4, "at": "q = (0, 1/17, 1/5)", "equivalent_wavevectors": 6, "frequency_cm-1": 48, "speed_km_per_s": 5.7, "lifetime_ps": 41, "percent_of_heat": 1.7}, {"branch": 2, "at": "q = (1/17, 0, 1/5)", "equivalent_wavevectors": 6, "frequency_cm-1": 34, "speed_km_per_s": 3.3, "lifetime_ps": 120, "percent_of_heat": 1.7}, {"branch": 2, "at": "q = (0, 1/17, 1/5)", "equivalent_wavevectors": 6, "frequency_cm-1": 34, "speed_km_per_s": 3.3, "lifetime_ps": 120, "percent_of_heat": 1.7}, {"branch": 2, "at": "q = (1/17, 0, 0)", "equivalent_wavevectors": 6, "frequency_cm-1": 23, "speed_km_per_s": 2.9, "lifetime_ps": 110, "percent_of_heat": 1.5}], "heat_capacity_weighted_anharmonic_linewidth_percent_of_frequency": 2.2, "cubic_forces_at_classical_thermal_displacements_percent_of_harmonic": 17, "four_phonon_percent_of_heat_carrying_phonons_scattering": 16, "tunnelling_percent_of_conductivity": 1}, "structure": {"cell": {"a": 3.129, "c": 12.405}, "sites": [["Ag", "2d", "1/3", "2/3", 0.2472], ["Fe", "1a", 0, 0, 0], ["Sc", "1b", 0, 0, 0.5], ["O", "2d", "1/3", "2/3", 0.0793], ["O", "2d", "1/3", "2/3", 0.4149]], "relaxed_in": "r²SCAN+U (U = 2.5 eV on Fe)", "starting_structure": "a calculated one from the Open Quantum Materials Database"}, "ground_state": {"method": "r²SCAN+U", "program": "dft", "energy_above_hull_meV_per_atom": 13, "magnetic_order": "antiferromagnetic"}, "notes_on_the_results": {"notes": ["The forces are those of the antiferromagnetic state that was calculated, at 0 K. Its spins then have less symmetry than the crystal, so the fit averages the force constants over their domains, and misses the harmonic forces by 2.2%. Heat that the spins carry is left out, and so is their scattering of phonons. That scattering would lower the lattice's part, above all where the spins are disordered. In our test at 300 K, MnF₂, MnO and MnTe, and NiO and Fe₂O₃ with a U, came out at 0.7 to 1.4 times their measured conductivities, but Cr₂O₃ at 3.4 times.", "The conductivity would be 31% higher without four-phonon scattering, and unchanged in the relaxation-time approximation.", "Our own correction for the longest sound waves, which phono3py's mesh samples poorly, gives 7% of the conductivity.", "By the fitted force constants, the lowest optical mode at Γ is 37 cm⁻¹, moving the atoms mostly perpendicular to c, with 37% of its kinetic energy on O (19% on O2 and 18% on O1), 34% on Fe and 28% on Sc; and the lowest mode of the waves that double the cell, at A, is 19 cm⁻¹, moving the atoms mostly perpendicular to c, with 43% of its kinetic energy on Ag, 37% on Fe and 20% on O (20% on O1). Under 40 cm⁻¹ the fit can be off by tens of cm⁻¹, and can hide a weak instability. A mode can be low because its atoms are heavy, so these shares needn't show which atom is held most loosely.", "A separate calculation of its harmonic spectrum, by frozen waves, found no imaginary mode at its own wavevectors.", "The remaining notes are on the crystal's structure and ground state.", "In its magnetic order, a distortion shifts atoms by up to 0.01 Å, which is averaged out in the structure that is given."]}, "run_times": {"this_property": ["Drawing of randomly displaced supercells: 2 s on 4 vCPUs (AMD EPYC).", "r²SCAN+U single point, 32 runs (spin-polarised): from 54 s (96 atoms, 2×2×2 k-mesh) to 3.3 min (160 atoms, 8 k-points) on 16 vCPUs (AMD EPYC), summing to 56 min.", "PBEsol+U single point (32 atoms, 25 k-points, spin-polarised): 32 s on 4 vCPUs (AMD EPYC).", "PBEsol+U single point (32 atoms, 100 k-points, spin-polarised): 18 s on 16 vCPUs (AMD EPYC).", "PBEsol+U relaxation (32 atoms, 25 k-points, spin-polarised, 5 steps): 20 s on 16 vCPUs (AMD EPYC).", "PBEsol+U single point with band energies, 3 runs (32 atoms, 100 k-points, spin-polarised): from 35 s (bands at 25 k-points) to 49 s (bands at 56 k-points) on 16 vCPUs (AMD EPYC), summing to 2.1 min.", "PBEsol+U DFPT permittivity and Born charges with their ground state (32 atoms, 60 k-points, further k-points of its own for the field's response, spin-polarised): 4.6 min on 16 vCPUs (AMD EPYC).", "phono3py and FourPhonon, phonon Boltzmann transport with three-phonon scattering and randomly sampled four-phonon processes, after a fit of force constants to given forces (8 atoms, 1,445 three-phonon q-points): 6.1 min on 16 vCPUs (AMD EPYC).", "Together these used 18 vCPU-hours."]}}